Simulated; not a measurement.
{"formula": "Hg2SnSe4", "space_group": "I-4", "property": "Seebeck coefficient against doping and temperature", "of": {"carriers": "holes"}, "method": {"name": "Boltzmann equation at a constant relaxation time, on HSE06's bands with spin–orbit coupling, as our own script fitted them to its levels and r²SCAN's", "program": "The DFT code and BoltzTraP2 26.3.1", "known_error": "In our tests on 16 doped crystals with gaps under 1 eV in r²SCAN, it missed 66 measured coefficients by 20 μV/K in the median, and nine in ten by under 70."}, "notes": ["BoltzTraP2 interpolated the bands from 138 k-points that symmetry leaves distinct, and misses further points near the edges by about 2 meV.", "Each mass is that of one parabolic band with as many holes and the same conductivity or Seebeck coefficient.", "The values without an axis are for grains of all orientations side by side.", "While one sign of carrier conducts, the coefficient depends on how the relaxation time changes with energy, and not on its length. The second set of values has scattering in proportion to the density of states, which in doped crystals missed measurements by more, nearly always falling short, and sometimes had the wrong sign.", "Doping only moves the Fermi level in the static crystal's bands, which is crude at 10²¹ per cm³. Phonon drag and polarons are left out, and whether the crystal can be so doped or so heated isn't calculated.", "The remaining notes are on the crystal's structure and ground state.", "Without spin–orbit coupling, a narrow gap in r²SCAN+rVV10 of a compound of Sb, Te, Hg or Tl can be too wide as well as too narrow.", "With spin–orbit coupling a gap in r²SCAN+rVV10 is usually too narrow, so it needn't be nearer the real one than the gap without."], "caution": "Some of these results are doubtful; see the notes after them.", "values": {"net_doping_per_cm3": [1e+18, 1e+19, 1e+20, 1e+21], "seebeck_coefficient_microvolt_per_K": {"300 K": [414, 241, 126, 48], "600 K": [582, 388, 218, 94], "900 K": [629, 471, 284, 133]}, "seebeck_coefficient_with_scattering_by_density_of_states_microvolt_per_K": {"300 K": [284, 111, 47, 14], "600 K": [435, 245, 105, 30], "900 K": [52, 326, 162, 50]}, "seebeck_coefficient_by_axis_microvolt_per_K": {"a": {"300 K": [402, 230, 124, 49], "600 K": [576, 383, 216, 96], "900 K": [627, 470, 284, 134]}, "c": {"300 K": [451, 269, 132, 46], "600 K": [596, 400, 221, 92], "900 K": [634, 475, 286, 132]}}, "conductivity_over_relaxation_time_1e18_per_ohm_m_s": {"300 K": [0.052, 0.47, 3.7, 32], "600 K": [0.038, 0.38, 3.5, 30], "900 K": [0.035, 0.34, 3.3, 28]}, "conductivity_over_relaxation_time_by_axis_1e18_per_ohm_m_s": {"a": {"300 K": [0.059, 0.51, 3.8, 32], "600 K": [0.04, 0.4, 3.6, 31], "900 K": [0.036, 0.35, 3.3, 29]}, "c": {"300 K": [0.038, 0.37, 3.5, 30], "600 K": [0.034, 0.34, 3.3, 29], "900 K": [0.032, 0.31, 3.1, 27]}}, "undoped_seebeck_coefficient_microvolt_per_K": {"600 K": -564, "900 K": -375}, "undoped_seebeck_coefficient_with_scattering_by_density_of_states_microvolt_per_K": {"600 K": -770, "900 K": -511}, "undoped_seebeck_coefficient_by_axis_microvolt_per_K": {"a": {"600 K": -564, "900 K": -378}, "c": {"600 K": -565, "900 K": -370}}, "undoped_conductivity_over_relaxation_time_1e18_per_ohm_m_s": {"600 K": 0.00041, "900 K": 0.016}, "undoped_conductivity_over_relaxation_time_by_axis_1e18_per_ohm_m_s": {"a": {"600 K": 0.00043, "900 K": 0.017}, "c": {"600 K": 0.00037, "900 K": 0.014}}, "undoped_carriers_of_each_sign_per_cm3": {"600 K": 1500000000000000.0, "900 K": 6.7e+16}, "fermi_level_below_the_valence_band_top_eV": {"300 K": [-0.05, 0.01, 0.11, 0.31], "600 K": [-0.19, -0.07, 0.07, 0.3], "900 K": [-0.36, -0.18, 0.01, 0.27]}, "conductivity_mass_in_electron_masses": {"300 K": [0.54, 0.61, 0.77, 0.89], "600 K": [0.74, 0.75, 0.8, 0.93], "900 K": [0.84, 0.84, 0.86, 0.99]}, "seebeck_mass_in_electron_masses": {"300 K": [0.54, 0.63, 1.0, 1.6], "600 K": [0.99, 1.0, 1.2, 1.7], "900 K": [1.3, 1.3, 1.4, 1.7]}, "highest_power_factor_over_relaxation_time_1e10_W_per_m_K2_s": {"300 K": 7.4, "600 K": 27, "900 K": 51}, "doping_at_that_power_factor_per_cm3": {"300 K": 1e+21, "600 K": 1e+21, "900 K": 1e+21}, "seebeck_coefficient_at_that_power_factor_microvolt_per_K": {"300 K": 48, "600 K": 94, "900 K": 133}, "with_a_coefficient_of_at_least_100_microvolt_per_K": {"highest_power_factor_over_relaxation_time_1e10_W_per_m_K2_s": {"300 K": 6.8, "600 K": 27}, "doping_at_that_power_factor_per_cm3": {"300 K": 2e+20, "600 K": 9e+20}, "seebeck_coefficient_at_that_power_factor_microvolt_per_K": {"300 K": 100, "600 K": 100}}, "gap_of_these_bands_eV": 0.91}, "structure": {"cell": {"a": 5.821, "c": 11.62}, "sites": [["Hg", "2a", 0, 0, 0], ["Hg", "2c", 0, 0.5, 0.25], ["Sn", "2b", 0, 0, 0.5], ["Se", "8g", 0.2069, 0.2734, 0.637]], "relaxed_in": "r²SCAN+rVV10", "starting_structure": "a measured one from the Crystallography Open Database"}, "ground_state": {"method": "r²SCAN+rVV10", "program": "dft", "energy_above_hull_meV_per_atom": 12, "magnetic_order": "none"}, "notes_on_the_results": {"notes": ["The bands are r²SCAN's, corrected by a fit to HSE06's own levels at 39 k-points. Near the edges the fit misses a point that is left out of it by about 5 meV, on average.", "The bands have a gap of 0.91 eV, against a gap of 0.49 eV in r²SCAN with spin–orbit coupling. HSE06 was made self-consistent on a thin k-mesh, which can widen a narrow gap by about 0.05 eV.", "Within 0.3 eV of their top, the valence bands have maxima at Γ (one valley) and at Γ (one valley, 0.10 eV lower).", "The undoped crystal's own electrons and holes change the coefficient by 10 μV/K or more up to 10¹⁸ per cm³ at 900 K, and the second set's often at heavier doping and lower temperature too. Those values hang on the gap, and on giving electrons and holes the same relaxation time.", "The undoped values hang on the gap, and the coefficient above all on the assumption that electrons and holes have the same relaxation time. At 600 and 900 K they hold only for a perfect crystal, since a real one's defects can outnumber so few carriers. At 300 K the gap is too wide for the sums to give them.", "The highest power factor is sought among the dopings of 10¹⁷ to 10²¹ per cm³ that give the coefficient the carriers' own sign, and leave the Fermi level within 0.5 eV of the gap. At 300, 600 and 900 K it is still rising at one of those limits. At 300 and 600 K its coefficient is under 100 μV/K in size, so the carriers' own conduction of heat would leave a poor thermoelectric."]}, "run_times": {"this_property": ["r²SCAN single point, 2 runs (7 atoms): 8 s (4×4×4 k-mesh) and 12 s (200 k-points) on 4 vCPUs (AMD EPYC).", "r²SCAN single point with band energies, 2 runs (7 atoms, 128 k-points): 11 s (bands at 3 k-points) and 41 s (bands at 97 k-points) on 4 vCPUs (AMD EPYC).", "r²SCAN+SOC single point with band energies, 5 runs (7 atoms, 5×5×5 k-mesh): from 24 s (bands at 5 k-points) to 48 s (bands at 76 k-points) on 16 vCPUs (Intel Xeon), summing to 2.8 min.", "Gaussian-process model of a hybrid's correction to the bands, 3 runs: 1 s each on 4 vCPUs (AMD EPYC), summing to 3 s.", "HSE06+SOC single point with band energies, 2 runs (7 atoms, 16 k-points, light settings): 4.0 min (bands at 19 k-points) and 4.5 min (bands at 15 k-points) on 16 vCPUs (Intel Xeon).", "BoltzTraP2, band interpolation and Boltzmann transport (7 atoms, 10 bands, 138 irreducible k-points): 8 s on 4 vCPUs (AMD EPYC).", "BoltzTraP2, band interpolation and search for valleys (7 atoms, 10 bands, 138 irreducible k-points): 7 s on 4 vCPUs (AMD EPYC).", "Together these used 3.1 vCPU-hours."]}}